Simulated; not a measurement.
{"material": "In₀.₈₇₅Al₀.₁₂₅As/MgS₀.₅Te₀.₅ on MgS₀.₅Te₀.₅(110)", "family": "junctions between semiconductors of different families", "design": {"substrate": "MgS0.5Te0.5", "face": "110", "first": "In0.875Al0.125As", "second": "MgS0.5Te0.5"}, "junction": "In₀.₈₇₅Al₀.₁₂₅As/MgS₀.₅Te₀.₅ on MgS₀.₅Te₀.₅(110)", "substrate": "MgS0.5Te0.5", "face": "110", "method": "VASP. Each layer is strained to the substrate's lattice and relaxed in r²SCAN+rVV10. Its band edges are HSE06's, plus the shift that spin–orbit coupling gives the valence edge in r²SCAN. A superlattice of the two, relaxed in r²SCAN, lines them up. An alloy's conduction edge is the centre of its lowest unfolded valley. Its valence edge comes from the centre of its cell's three top levels, split again by the standard three-band formula, with its parents' calculated splitting under this strain and the cell's own strength of spin–orbit coupling.", "check_against_measurements": {"summary": "Against 14 measured junctions between families, the barrier for holes missed by 0.38 eV on average and by up to 0.75. Ten have germanium or its tin alloy as one side, six of them from one laboratory, and all ten steps came out too large in size. Only two join a III–V to a II–VI, and both came out about 0.2 eV too small. The other two, with silicon and copper chloride, came out 0.6 eV too small, and silicon-rich layers were left out of these rules after that was seen. Ten were measured on (001), where the offset depends on the interface's make-up, and all were calculated on (110). Barriers for electrons missed by 0.34 on average, their changes were no better than predicting none, and the gaps weren't scored.", "properties": {"barrier for holes": {"bar": "missed, with values 0.38 eV off on average against a bar of 0.34, though its error in a change is 0.17 where predicting no change has 0.49", "least_change_taken_as_resolved": "0.65 eV"}}, "failed": {"barrier for electrons": "an error in a change of 0.34 eV, against a bar of 0.17 and 0.33 for predicting no change"}}, "limits": "The atoms are at rest and the interfaces abrupt. Each layer is taken as coherent and uniform, whether or not it could be grown so. This method's gaps are mostly too small, by up to about 0.3 eV in cubic III–V compounds, 0.5 in cubic II–VI ones and 0.9 in ZnO, so it can close a narrow gap that is really open. Real interfaces between families mix and dope each other, which is left out. Against the centre of the top levels in cells of 256 atoms, in r²SCAN without spin–orbit coupling, an alloy's valence edge was mostly within 0.04 eV, but up to 0.12 too low in alloys of very unlike anions, whose highest, partly localised level lay up to 0.18 above it. The small cell also mixes the valleys, so the conduction edge can lie 0.3 eV above the cell's lowest level, and is then uncertain by about 0.1.", "definition": "A barrier is the step in energy that a carrier meets in passing from the first layer into the second, as the mean of the superlattice's two interfaces. For electrons it is the second layer's conduction edge less the first's, and for holes the first layer's valence edge less the second's.", "barriers_eV": {"HSE06": {"electrons": 1.374, "holes": 1.009}, "HSE06 with spin–orbit coupling": {"electrons": 1.374, "holes": 0.947}}, "alignment_as_calculated": "of type I, with both carriers in the first layer", "first_layer": {"material": "In0.875Al0.125As", "cell": "one special quasirandom structure of 32 atoms", "unstrained_a_by_Vegards_law_A": 6.034, "mean_strain_in_plane_percent": 0.25, "strain_along_growth_axis_percent": -0.24, "mean_tensile_stress_in_plane_GPa": 0.4, "mean_bond_lengths_A": {"Al–As": 2.489, "In–As": 2.634}, "band_gap_eV": {"HSE06": 0.634, "HSE06 with spin–orbit coupling": 0.536}, "HSE06_valleys_above_conduction_edge_eV": {"Γ": [0.0], "L": [1.04, 1.02, 1.06, 1.08], "X": [1.5, 1.49, 1.45], "Δ": [1.56, 1.56, 1.54]}, "splitting_of_top_two_valence_bands_from_its_parents_under_this_strain_eV": 0.018, "small_cells_own_highest_level_above_the_valence_edge_eV": 0.007, "structure_before_relaxing": {"cell_A": [[8.555, 0.0, 0.0], [0.0, 12.098, 0.0], [0.0, 0.0, 8.521]], "symbols": ["In", "As", "In", "As", "In", "As", "In", "As", "In", "As", "In", "As", "In", "As", "In", "As", "In", "As", "In", "As", "Al", "As", "In", "As", "In", "As", "In", "As", "In", "As", "Al", "As"], "positions_A": [[0.0, 0.0, 1.065], [0.0, 1.512, 3.195], [2.139, 3.024, 3.195], [2.139, 4.537, 1.065], [0.0, 0.0, 5.325], [0.0, 1.512, 7.456], [2.139, 3.024, 7.456], [2.139, 4.537, 5.325], [0.0, 6.049, 1.065], [0.0, 7.561, 3.195], [2.139, 9.074, 3.195], [2.139, 10.586, 1.065], [0.0, 6.049, 5.325], [0.0, 7.561, 7.456], [2.139, 9.074, 7.456], [2.139, 10.586, 5.325], [4.277, 0.0, 1.065], [4.277, 1.512, 3.195], [6.416, 3.024, 3.195], [6.416, 4.537, 1.065], [4.277, 0.0, 5.325], [4.277, 1.512, 7.456], [6.416, 3.024, 7.456], [6.416, 4.537, 5.325], [4.277, 6.049, 1.065], [4.277, 7.561, 3.195], [6.416, 9.074, 3.195], [6.416, 10.586, 1.065], [4.277, 6.049, 5.325], [4.277, 7.561, 7.456], [6.416, 9.074, 7.456], [6.416, 10.586, 5.325]]}, "structure_after_relaxing": {"cell_A": [[8.555, 0.0, 0.0], [0.0, 12.098, 0.0], [0.0, 0.0, 8.513]], "symbols": ["In", "As", "In", "As", "In", "As", "In", "As", "In", "As", "In", "As", "In", "As", "In", "As", "In", "As", "In", "As", "Al", "As", "In", "As", "In", "As", "In", "As", "In", "As", "Al", "As"], "positions_A": [[-0.023, -0.032, 1.047], [-0.007, 1.485, 3.192], [2.162, 2.993, 3.209], [2.148, 4.539, 1.055], [-0.02, -0.034, 5.337], [0.001, 1.513, 7.449], [2.162, 2.999, 7.433], [2.14, 4.567, 5.33], [-0.017, 6.076, 1.04], [0.001, 7.593, 3.2], [2.155, 9.1, 3.216], [2.137, 10.588, 1.065], [-0.016, 6.081, 5.341], [-0.103, 7.684, 7.436], [2.154, 9.096, 7.428], [2.239, 10.678, 5.323], [4.298, -0.028, 1.049], [4.289, 1.395, 3.294], [6.396, 2.987, 3.209], [6.407, 4.511, 1.063], [4.295, -0.031, 5.339], [4.278, 1.422, 7.348], [6.394, 2.992, 7.432], [6.416, 4.539, 5.32], [4.294, 6.069, 1.041], [4.277, 7.565, 3.191], [6.4, 9.103, 3.213], [6.414, 10.498, 0.964], [4.294, 6.076, 5.343], [4.379, 7.657, 7.449], [6.398, 9.102, 7.43], [6.314, 10.588, 5.422]]}}, "second_layer": {"material": "MgS0.5Te0.5", "cell": "one special quasirandom structure of 32 atoms", "unstrained_a_by_Vegards_law_A": 6.049, "mean_strain_in_plane_percent": 0.0, "strain_along_growth_axis_percent": -0.21, "mean_tensile_stress_in_plane_GPa": 0.3, "mean_bond_lengths_A": {"Mg–S": 2.484, "Mg–Te": 2.769}, "band_gap_eV": {"HSE06": 3.018, "HSE06 with spin–orbit coupling": 2.857}, "HSE06_valleys_above_conduction_edge_eV": {"Γ": [0.0], "X": [0.39, 0.39, 0.35], "Δ": [0.57, 0.57, 0.51], "L": [1.24, 1.23, 1.24, 1.25]}, "splitting_of_top_two_valence_bands_from_its_parents_under_this_strain_eV": 0.0, "small_cells_own_highest_level_above_the_valence_edge_eV": 0.1, "structure_before_relaxing": {"cell_A": [[8.555, 0.0, 0.0], [0.0, 12.098, 0.0], [0.0, 0.0, 8.555]], "symbols": ["Mg", "S", "Mg", "S", "Mg", "S", "Mg", "S", "Mg", "Te", "Mg", "S", "Mg", "S", "Mg", "Te", "Mg", "Te", "Mg", "S", "Mg", "S", "Mg", "Te", "Mg", "Te", "Mg", "Te", "Mg", "Te", "Mg", "Te"], "positions_A": [[0.0, 0.0, 1.069], [0.0, 1.512, 3.208], [2.139, 3.024, 3.208], [2.139, 4.537, 1.069], [0.0, 0.0, 5.347], [0.0, 1.512, 7.485], [2.139, 3.024, 7.485], [2.139, 4.537, 5.347], [0.0, 6.049, 1.069], [0.0, 7.561, 3.208], [2.139, 9.074, 3.208], [2.139, 10.586, 1.069], [0.0, 6.049, 5.347], [0.0, 7.561, 7.485], [2.139, 9.074, 7.485], [2.139, 10.586, 5.347], [4.277, 0.0, 1.069], [4.277, 1.512, 3.208], [6.416, 3.024, 3.208], [6.416, 4.537, 1.069], [4.277, 0.0, 5.347], [4.277, 1.512, 7.485], [6.416, 3.024, 7.485], [6.416, 4.537, 5.347], [4.277, 6.049, 1.069], [4.277, 7.561, 3.208], [6.416, 9.074, 3.208], [6.416, 10.586, 1.069], [4.277, 6.049, 5.347], [4.277, 7.561, 7.485], [6.416, 9.074, 7.485], [6.416, 10.586, 5.347]]}, "structure_after_relaxing": {"cell_A": [[8.555, 0.0, 0.0], [0.0, 12.098, 0.0], [0.0, 0.0, 8.536]], "symbols": ["Mg", "S", "Mg", "S", "Mg", "S", "Mg", "S", "Mg", "Te", "Mg", "S", "Mg", "S", "Mg", "Te", "Mg", "Te", "Mg", "S", "Mg", "S", "Mg", "Te", "Mg", "Te", "Mg", "Te", "Mg", "Te", "Mg", "Te"], "positions_A": [[0.199, 0.221, 1.056], [0.077, 1.622, 3.129], [1.945, 3.225, 3.187], [2.069, 4.442, 1.011], [0.032, 0.434, 5.341], [0.07, 1.624, 7.537], [2.114, 3.031, 7.507], [2.049, 4.399, 5.405], [0.0, 5.833, 0.89], [0.059, 7.449, 3.15], [2.139, 9.274, 2.999], [2.077, 10.699, 0.993], [0.176, 6.005, 5.52], [0.071, 7.435, 7.533], [1.946, 9.053, 7.672], [2.082, 10.673, 5.401], [4.085, 0.034, 0.88], [4.208, 1.624, 3.151], [6.609, 3.0, 2.973], [6.487, 4.418, 0.977], [4.265, 0.233, 5.564], [4.212, 1.658, 7.559], [6.44, 2.827, 7.63], [6.463, 4.411, 5.364], [4.281, 5.619, 1.036], [4.214, 7.436, 3.13], [6.41, 9.094, 3.216], [6.475, 10.719, 1.005], [4.055, 5.813, 5.342], [4.23, 7.468, 7.522], [6.629, 8.873, 7.482], [6.487, 10.726, 5.419]]}}, "superlattice_before_relaxing": {"cell_A": [[8.555, 0.0, 0.0], [0.0, 12.098, 0.0], [0.0, 0.0, 34.099]], "symbols": ["In", "As", "In", "As", "In", "As", "In", "As", "In", "As", "In", "As", "In", "As", "In", "As", "In", "As", "In", "As", "Al", "As", "In", "As", "In", "As", "In", "As", "In", "As", "Al", "As", "In", "As", "In", "As", "In", "As", "In", "As", "In", "As", "In", "As", "In", "As", "In", "As", "In", "As", "In", "As", "Al", "As", "In", "As", "In", "As", "In", "As", "In", "As", "Al", "As", "Mg", "S", "Mg", "S", "Mg", "S", "Mg", "S", "Mg", "Te", "Mg", "S", "Mg", "S", "Mg", "Te", "Mg", "Te", "Mg", "S", "Mg", "S", "Mg", "Te", "Mg", "Te", "Mg", "Te", "Mg", "Te", "Mg", "Te", "Mg", "S", "Mg", "S", "Mg", "S", "Mg", "S", "Mg", "Te", "Mg", "S", "Mg", "S", "Mg", "Te", "Mg", "Te", "Mg", "S", "Mg", "S", "Mg", "Te", "Mg", "Te", "Mg", "Te", "Mg", "Te", "Mg", "Te"], "positions_A": [[8.531, 12.066, 1.047], [8.547, 1.485, 3.192], [2.162, 2.993, 3.209], [2.148, 4.539, 1.055], [8.534, 12.064, 5.337], [0.001, 1.513, 7.449], [2.162, 2.999, 7.433], [2.14, 4.567, 5.33], [8.537, 6.076, 1.04], [0.001, 7.593, 3.2], [2.155, 9.1, 3.216], [2.137, 10.588, 1.065], [8.538, 6.081, 5.341], [8.452, 7.684, 7.436], [2.154, 9.096, 7.428], [2.239, 10.678, 5.323], [4.298, 12.07, 1.049], [4.289, 1.395, 3.294], [6.396, 2.987, 3.209], [6.407, 4.511, 1.063], [4.295, 12.067, 5.339], [4.278, 1.422, 7.348], [6.394, 2.992, 7.432], [6.416, 4.539, 5.32], [4.294, 6.069, 1.041], [4.277, 7.565, 3.191], [6.4, 9.103, 3.213], [6.414, 10.498, 0.964], [4.294, 6.076, 5.343], [4.379, 7.657, 7.449], [6.398, 9.102, 7.43], [6.314, 10.588, 5.422], [8.531, 12.066, 9.56], [8.547, 1.485, 11.705], [2.162, 2.993, 11.722], [2.148, 4.539, 9.568], [8.534, 12.064, 13.85], [0.001, 1.513, 15.962], [2.162, 2.999, 15.946], [2.14, 4.567, 13.843], [8.537, 6.076, 9.554], [0.001, 7.593, 11.713], [2.155, 9.1, 11.729], [2.137, 10.588, 9.578], [8.538, 6.081, 13.854], [8.452, 7.684, 15.95], [2.154, 9.096, 15.941], [2.239, 10.678, 13.836], [4.298, 12.07, 9.562], [4.289, 1.395, 11.807], [6.396, 2.987, 11.722], [6.407, 4.511, 9.576], [4.295, 12.067, 13.852], [4.278, 1.422, 15.861], [6.394, 2.992, 15.945], [6.416, 4.539, 13.833], [4.294, 6.069, 9.554], [4.277, 7.565, 11.704], [6.4, 9.103, 11.726], [6.414, 10.498, 9.477], [4.294, 6.076, 13.856], [4.379, 7.657, 15.962], [6.398, 9.102, 15.944], [6.314, 10.588, 13.935], [0.199, 0.221, 18.082], [0.077, 1.622, 20.156], [1.945, 3.225, 20.213], [2.069, 4.442, 18.037], [0.032, 0.434, 22.368], [0.07, 1.624, 24.563], [2.114, 3.031, 24.533], [2.049, 4.399, 22.431], [0.0, 5.833, 17.916], [0.059, 7.449, 20.176], [2.139, 9.274, 20.025], [2.077, 10.699, 18.019], [0.176, 6.005, 22.546], [0.071, 7.435, 24.559], [1.946, 9.053, 24.698], [2.082, 10.673, 22.428], [4.085, 0.034, 17.907], [4.208, 1.624, 20.177], [6.609, 3.0, 19.999], [6.487, 4.418, 18.003], [4.265, 0.233, 22.59], [4.212, 1.658, 24.585], [6.44, 2.827, 24.656], [6.463, 4.411, 22.39], [4.281, 5.619, 18.062], [4.214, 7.436, 20.156], [6.41, 9.094, 20.242], [6.475, 10.719, 18.031], [4.055, 5.813, 22.368], [4.23, 7.468, 24.548], [6.629, 8.873, 24.508], [6.487, 10.726, 22.445], [0.199, 0.221, 26.618], [0.077, 1.622, 28.692], [1.945, 3.225, 28.749], [2.069, 4.442, 26.574], [0.032, 0.434, 30.904], [0.07, 1.624, 33.099], [2.114, 3.031, 33.07], [2.049, 4.399, 30.967], [0.0, 5.833, 26.452], [0.059, 7.449, 28.712], [2.139, 9.274, 28.561], [2.077, 10.699, 26.555], [0.176, 6.005, 31.083], [0.071, 7.435, 33.095], [1.946, 9.053, 33.235], [2.082, 10.673, 30.964], [4.085, 0.034, 26.443], [4.208, 1.624, 28.713], [6.609, 3.0, 28.536], [6.487, 4.418, 26.539], [4.265, 0.233, 31.126], [4.212, 1.658, 33.121], [6.44, 2.827, 33.192], [6.463, 4.411, 30.926], [4.281, 5.619, 26.598], [4.214, 7.436, 28.692], [6.41, 9.094, 28.778], [6.475, 10.719, 26.567], [4.055, 5.813, 30.904], [4.23, 7.468, 33.084], [6.629, 8.873, 33.044], [6.487, 10.726, 30.981]]}, "superlattice_after_relaxing": {"cell_A": [[8.555, 0.0, 0.0], [0.0, 12.098, 0.0], [0.0, 0.0, 34.099]], "symbols": ["In", "As", "In", "As", "In", "As", "In", "As", "In", "As", "In", "As", "In", "As", "In", "As", "In", "As", "In", "As", "Al", "As", "In", "As", "In", "As", "In", "As", "In", "As", "Al", "As", "In", "As", "In", "As", "In", "As", "In", "As", "In", "As", "In", "As", "In", "As", "In", "As", "In", "As", "In", "As", "Al", "As", "In", "As", "In", "As", "In", "As", "In", "As", "Al", "As", "Mg", "S", "Mg", "S", "Mg", "S", "Mg", "S", "Mg", "Te", "Mg", "S", "Mg", "S", "Mg", "Te", "Mg", "Te", "Mg", "S", "Mg", "S", "Mg", "Te", "Mg", "Te", "Mg", "Te", "Mg", "Te", "Mg", "Te", "Mg", "S", "Mg", "S", "Mg", "S", "Mg", "S", "Mg", "Te", "Mg", "S", "Mg", "S", "Mg", "Te", "Mg", "Te", "Mg", "S", "Mg", "S", "Mg", "Te", "Mg", "Te", "Mg", "Te", "Mg", "Te", "Mg", "Te"], "positions_A": [[8.569, 12.131, 1.084], [8.55, 1.566, 3.211], [2.158, 3.065, 3.225], [2.135, 4.452, 0.989], [8.537, 12.117, 5.343], [0.004, 1.581, 7.457], [2.158, 3.081, 7.437], [2.143, 4.657, 5.335], [8.568, 5.98, 1.175], [-0.001, 7.69, 3.175], [2.159, 9.21, 3.167], [2.122, 10.613, 0.948], [8.538, 6.169, 5.328], [8.451, 7.753, 7.439], [2.152, 9.166, 7.449], [2.244, 10.731, 5.326], [4.27, 12.083, 1.127], [4.289, 1.474, 3.319], [6.402, 3.076, 3.228], [6.43, 4.466, 1.015], [4.292, 12.136, 5.352], [4.274, 1.501, 7.35], [6.398, 3.066, 7.451], [6.413, 4.624, 5.343], [4.276, 5.926, 1.218], [4.285, 7.652, 3.186], [6.402, 9.227, 3.215], [6.438, 10.616, 0.98], [4.295, 6.178, 5.356], [4.38, 7.728, 7.481], [6.399, 9.171, 7.453], [6.309, 10.654, 5.454], [8.534, 12.15, 9.591], [8.545, 1.539, 11.767], [2.157, 3.054, 11.751], [2.143, 4.6, 9.59], [8.533, 12.14, 13.947], [0.024, 1.515, 16.126], [2.139, 3.007, 15.877], [2.142, 4.66, 13.855], [8.537, 6.143, 9.557], [-0.004, 7.667, 11.709], [2.153, 9.176, 11.766], [2.136, 10.661, 9.604], [8.541, 6.175, 13.861], [8.449, 7.676, 16.012], [2.152, 9.063, 15.924], [2.24, 10.745, 13.897], [4.295, 12.146, 9.56], [4.288, 1.46, 11.805], [6.398, 3.056, 11.765], [6.409, 4.572, 9.609], [4.289, 12.16, 13.863], [4.255, 1.453, 15.891], [6.414, 2.949, 15.899], [6.415, 4.618, 13.879], [4.291, 6.128, 9.577], [4.279, 7.639, 11.717], [6.4, 9.185, 11.719], [6.417, 10.583, 9.481], [4.294, 6.184, 13.89], [4.382, 7.631, 16.075], [6.397, 9.047, 15.824], [6.305, 10.657, 13.927], [0.195, 0.072, 18.259], [0.068, 1.613, 20.204], [1.961, 3.209, 20.187], [2.107, 4.511, 18.029], [0.017, 0.39, 22.378], [0.062, 1.563, 24.569], [2.119, 2.957, 24.515], [2.066, 4.331, 22.429], [-0.017, 5.86, 17.894], [0.071, 7.352, 20.238], [2.136, 9.164, 20.061], [2.098, 10.596, 18.078], [0.201, 5.934, 22.596], [0.063, 7.398, 24.569], [1.944, 9.013, 24.652], [2.076, 10.647, 22.403], [4.084, -0.074, 17.968], [4.216, 1.602, 20.156], [6.597, 2.994, 19.975], [6.44, 4.477, 18.0], [4.262, 0.2, 22.551], [4.215, 1.585, 24.573], [6.43, 2.766, 24.665], [6.487, 4.345, 22.399], [4.287, 5.782, 17.928], [4.204, 7.359, 20.181], [6.413, 8.948, 20.241], [6.45, 10.569, 18.008], [4.083, 5.718, 22.375], [4.221, 7.415, 24.526], [6.612, 8.827, 24.466], [6.476, 10.673, 22.383], [0.186, 0.135, 26.6], [0.068, 1.58, 28.634], [1.95, 3.165, 28.699], [2.072, 4.393, 26.538], [0.005, 0.37, 30.813], [0.037, 1.538, 33.016], [2.126, 2.915, 32.984], [2.055, 4.324, 30.916], [-0.001, 5.785, 26.448], [0.065, 7.37, 28.73], [2.138, 9.189, 28.501], [2.076, 10.634, 26.518], [0.187, 5.934, 31.115], [0.034, 7.437, 33.079], [1.941, 8.998, 33.053], [2.072, 10.652, 30.837], [4.086, -0.04, 26.427], [4.214, 1.568, 28.692], [6.601, 2.959, 28.512], [6.48, 4.377, 26.522], [4.265, 0.166, 31.103], [4.247, 1.557, 33.132], [6.433, 2.771, 33.153], [6.486, 4.344, 30.894], [4.279, 5.575, 26.584], [4.209, 7.359, 28.696], [6.41, 8.998, 28.773], [6.467, 10.632, 26.559], [4.082, 5.695, 30.887], [4.261, 7.499, 32.967], [6.63, 8.945, 33.104], [6.481, 10.67, 30.955]]}, "run_times": ["r²SCAN+rVV10 relaxation of a strained layer in VASP, 2 runs (32 atoms): 1,301 to 2,888 s each on 16 vCPUs (AMD EPYC).", "r²SCAN and HSE06 levels of a strained layer in VASP, 2 runs (32 atoms): 1,195 to 1,824 s each on 16 vCPUs (AMD EPYC).", "r²SCAN levels of a strained layer, without and with spin–orbit coupling, in VASP, 2 runs (32 atoms): 632 to 696 s each on 16 vCPUs (AMD EPYC).", "r²SCAN relaxation of the superlattice in VASP (128 atoms): 2,984 s on 60 vCPUs (AMD EPYC)."]}